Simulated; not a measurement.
{"formula": "RbTl2CeI8", "space_group": "P-1", "property": "Bader charges", "method": {"name": "r²SCAN+rVV10, with Bader's analysis of the density", "program": "our DFT code", "known_error": "In our tests on over 100 crystals, our DFT code's and VASP's mean charges of an element differed by 0.01 e in the median, and by about 0.3 e at most, in perchlorates, where our DFT code's match a calculation with all the electrons."}, "notes": ["Sites are numbered by element in the order of the structure's list, and are given only where an element's atoms differ by 0.05 e or more.", "A Bader charge is not an oxidation state: in a salt it's usually smaller, and in an alloy it also counts how the atoms share the space.", "Our own script averages the atoms' charges, and gives any maximum of the density on a bond between two like atoms of a non-metal or metalloid to those atoms.", "Electrons between the atoms, as in an electride, count as an atom's unless the density has a maximum there.", "The values leave out spin–orbit coupling.", "The remaining notes are on the crystal's structure and ground state.", "r²SCAN leaves the 4f electron of trivalent Ce at the Fermi level, which can make an insulator a metal. A partly filled 4f shell has several states in r²SCAN, and a calculation can end in one that is up to 0.1 eV per atom above the lowest.", "Without a U, r²SCAN+rVV10 can turn an insulating oxide or halide with moments into a metal.", "r²SCAN+rVV10 can give a metal moments that are too large, or that the real one lacks, and can choose the wrong order."], "caution": "The crystal's structure or ground state is in some doubt; see the notes after the results.", "values": {"mean_charges_e": {"Rb": 0.87, "Tl": 0.63, "Ce": 1.85, "I": -0.5}, "charges_of_unlike_sites_e": {"I1": -0.57, "I2": -0.57, "I3": -0.24, "I4": -0.61}, "mean_basin_volumes_Å3": {"Rb": 32.2, "Tl": 31.8, "Ce": 20.6, "I": 47.7}}, "structure": {"cell": {"a": 6.386, "b": 8.18, "c": 10.04, "alpha": 89.67, "beta": 71.83, "gamma": 88.89}, "sites": [["Rb", "1a", 0, 0, 0], ["Tl", "2i", 0.3605, 0.5285, 0.3281], ["Ce", "1f", 0.5, 0, 0.5], ["I", "2i", 0.1717, 0.2721, 0.6286], ["I", "2i", 0.1732, 0.7474, 0.6518], ["I", "2i", 0.2469, 0.4988, 0.0027], ["I", "2i", 0.3939, 0.9726, 0.2238]], "relaxed_in": "r²SCAN+rVV10", "starting_structure": "a calculated one from the Alexandria database"}, "ground_state": {"method": "r²SCAN+rVV10", "program": "our DFT code", "energy_above_hull_meV_per_atom": 50, "magnetic_order": "ferromagnetic", "kind_of_order_is_decided_in_this_method": false}, "notes_on_the_results": {"notes": ["The remaining notes are on the crystal's structure and ground state.", "The magnetic order is undecided, since the lowest states are too close to rank with confidence."]}, "run_times": {"this_property": ["Our DFT code, r²SCAN+rVV10 single point with Bader charges (12 atoms, 224 k-points, spin-polarised): 4.2 min on 16 vCPUs (Intel Xeon)."]}}